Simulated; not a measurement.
{"series": "Exchange of F in IrF3 with a co-reactant, in the gas", "what_changes": "the co-reactant", "about": "These values are gathered from the members' own records, and the series may have further members that aren't given here. A pair of members is compared in the methods that have both. The methods disagree on it if two put it in opposite orders, each by more than any stated margin, and it's otherwise too close to tell if one is within that margin. Signs are counted likewise. A percentage is null where the mean size is within the margin. Agreement between methods doesn't show that they're right.", "quantities": [{"quantity": "the reaction's enthalpy at 298 K, in kJ/mol", "methods_and_checks": ["Single points, in Gaussian bases, on PBE0-D3(BJ) structures, with shared vibrational and spin–orbit terms. CCSD(T) is in a triple-zeta basis, with MP2's correction to quadruple zeta. A member may never have been made. The check that follows covers only the members that are marked as within it. On 30 measured exchange enthalpies (nearly all the mean, per ligand, of replacing all of a centre's halides, methyls or hydrides with HF or water), ωB97M-V is off by a mean of 5 kJ/mol (11%), and passes the marks that were set beforehand."], "members": [{"member": "H2, which leaves H on the centre and gives H–F", "note": "The DFT code warned of IrF3 in CCSD(T) (reference not lowest), so that method's value is less sure. The DFT code warned of IrHF2 in CCSD(T) (reference not lowest), so that method's value is less sure. Its own record has more doubts.", "ωB97M-V": -105.3, "PBE0-D3(BJ)": -111.4, "r²SCAN-D4": -92.6, "ωB97M(2)": -105.5, "CCSD(T)": -120.6}, {"member": "SiH4, which leaves H on the centre and gives SiH3–F", "note": "The DFT code warned of IrF3 in CCSD(T) (reference not lowest), so that method's value is less sure. The DFT code warned of IrHF2 in CCSD(T) (reference not lowest), so that method's value is less sure.", "ωB97M-V": -215.4, "PBE0-D3(BJ)": -211.5, "r²SCAN-D4": -206.8, "ωB97M(2)": -215.0, "CCSD(T)": -232.2}, {"member": "NH3, which leaves NH2 on the centre and gives H–F", "note": "In ωB97M-V the triplet of IrF2(NH2) is only 16 kJ/mol higher, which is too little to be sure of its spin. The DFT code warned of IrF3 in CCSD(T) (reference not lowest), so that method's value is less sure.", "ωB97M-V": -67.3, "PBE0-D3(BJ)": -77.1, "r²SCAN-D4": -63.3, "ωB97M(2)": -86.6, "CCSD(T)": -91.2}], "agreement": {"margin": 4.0, "all methods": {"on_each_member's_sign": {"agree": 3, "disagree": 0}, "on_each_pair's_order": {"agree": 3, "disagree": 0}}, "PBE0-D3(BJ) against ωB97M-V": {"on_each_member's_sign": {"agree": 3, "disagree": 0}, "on_each_pair's_order": {"agree": 3, "disagree": 0}, "mean_difference": -4.0, "mean_absolute_difference_as_percent_of_the_mean_size": 5.1, "mean_absolute_difference_in_changes_between_members_as_percent_of_their_mean_size": 9.3}, "r²SCAN-D4 against ωB97M-V": {"on_each_member's_sign": {"agree": 3, "disagree": 0}, "on_each_pair's_order": {"agree": 3, "disagree": 0}, "mean_difference": 8.43, "mean_absolute_difference_as_percent_of_the_mean_size": 6.5, "mean_absolute_difference_in_changes_between_members_as_percent_of_their_mean_size": 5.9}, "ωB97M(2) against ωB97M-V": {"on_each_member's_sign": {"agree": 3, "disagree": 0}, "on_each_pair's_order": {"agree": 3, "disagree": 0}, "mean_difference": -6.37, "mean_absolute_difference_as_percent_of_the_mean_size": 5.1, "mean_absolute_difference_in_changes_between_members_as_percent_of_their_mean_size": 13.3}, "CCSD(T) against ωB97M-V": {"on_each_member's_sign": {"agree": 3, "disagree": 0}, "on_each_pair's_order": {"agree": 3, "disagree": 0}, "mean_difference": -18.7, "mean_absolute_difference_as_percent_of_the_mean_size": 14.4, "mean_absolute_difference_in_changes_between_members_as_percent_of_their_mean_size": 5.8}}}]}